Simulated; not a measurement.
{"formula": "PtSnS4", "space_group": "C2/m", "property": "band gap under pressure", "method": {"name": "r²SCAN+rVV10, from cells of slightly less and more volume with the shape and atoms relaxed, at 0 K", "program": "dft", "known_error": "In our tests of r²SCAN on nine mostly stiff crystals without moments, the gap's dE/d ln V was on average 1.0 eV from the measured one and its dE/dP 7 meV per GPa, though a soft crystal's error per GPa can be many times that."}, "notes": ["Its molecules, chains or layers are only weakly bound to one another, so the modulus, and any slope per GPa, is rough.", "The slopes leave out spin–orbit coupling, which can change them.", "The remaining notes are on the crystal's structure and ground state.", "The gap in r²SCAN+rVV10 is typically 20 to 30% too narrow, by our tests."], "caution": "Some of these results are doubtful; see the notes after them.", "values": {"gap_slope_with_pressure_meV_per_GPa": null, "gap_slope_with_log_volume_eV": null, "least_direct_gap_slope_with_log_volume_eV": null, "hydrostatic_bulk_modulus_GPa": 33.3}, "structure": {"cell": {"a": 11.412, "b": 3.605, "c": 6.221, "beta": 100.86}, "sites": [["Pt", "2a", 0, 0, 0], ["Sn", "2d", 0, 0.5, 0.5], ["S", "4i", 0.1247, 0, 0.3552], ["S", "4i", 0.3841, 0, 0.1063]], "relaxed_in": "r²SCAN+rVV10", "starting_structure": "a calculated one from the Alexandria database"}, "ground_state": {"method": "r²SCAN+rVV10", "program": "dft", "energy_above_hull_meV_per_atom": 3, "band_gap_eV": 1.39, "band_gap_with_spin_orbit_eV": 1.43, "magnetic_order": "none"}, "notes_on_the_results": {"notes": ["With 2% less and more volume (steps of 0.02 in ln V), and the shape and atoms relaxed, the pressure changes by +0.74 and −0.59 GPa, which is a bulk modulus of 33.3 GPa. Each 1% of volume changes a by 0.78%, b by 0.09% and c by 0.10%, and the angles too.", "The r²SCAN+rVV10 gap changes by −75 meV when squeezed and by +10 meV when stretched. Those make no single slope. The squeezed side alone gives a dE/d ln V of 3.76 eV and the stretched side 0.51, and neither counts as a result.", "The least direct gap changes by −23 meV when squeezed and by +32 meV when stretched. Those make no single slope. The squeezed side alone gives a dE/d ln V of 1.17 eV and the stretched side 1.59, and neither counts as a result."]}, "run_times": {"this_property": ["r²SCAN+rVV10 relaxation in a fixed cell, 9 runs (6 atoms, 300 k-points): from 6 s (1 step) to 11 s (4 steps) on 16 vCPUs (AMD EPYC), summing to 75 s.", "r²SCAN+rVV10 single point with band energies, 3 runs (6 atoms, 80 k-points): from 8 s (bands at 45 k-points) to 10 s (bands at 81 k-points) on 4 vCPUs (AMD EPYC), summing to 27 s.", "Together these used 22 vCPU-minutes."]}}